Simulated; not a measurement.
{"formula": "OsSi", "space_group": "P2_13", "property": "relaxed structure and ground state", "method": {"name": "r²SCAN", "program": "ABINIT 10.8.3", "in_general": "The crystal is relaxed with density functional theory in ABINIT, a plane-wave PAW code, using r²SCAN, a meta-GGA functional, with spin. DFT starts from a learned potential's guess (PET-MAD or PET-OMat) where that lies near the starting structure, and from the starting structure too where the guess goes far. A few collinear magnetic orders are tried wherever a moment survives, and the relaxation keeps the starting symmetry unless such an order lowers it. All this is at 0 K, for perfectly ordered crystals, without zero-point energy, spin–orbit coupling, a Hubbard U or long-range dispersion forces. ABINIT's PAW files are the JTH set, which was made with PBE."}, "values": {"volume_Å3_per_atom": 13.49, "density_g_per_cm3": 13.43, "formation_energy_eV_per_atom": -0.388, "band_gap_eV": 0.61, "least_direct_gap_eV": 0.67, "magnetic_order": "none"}, "structure": {"cell": {"a": 4.761}, "sites": [["Os", "4a", 0.1266, 0.1266, 0.1266], ["Si", "4a", 0.4145, 0.4145, 0.4145]], "relaxed_in": "r²SCAN", "starting_structure": "a measured one from the Crystallography Open Database", "before_relaxation": {"space_group": "P2_13", "cell": {"a": 4.729}, "sites": [["Os", "4a", 0.11, 0.11, 0.11], ["Si", "4a", 0.41, 0.41, 0.41]]}}, "measured": ["Measured at an unlisted temperature: a = 4.729 Å (Korst et al., Journal of Physical Chemistry 61, 1541, 1957; COD 1527671). The relaxed volume is 2.0% larger. In the measured cell, the relaxed fractional coordinates put every atom within 0.14 Å of its measured place."], "notes_on_the_results": {"notes": ["Relaxed OsSi: space group P2_13, 8 atoms in the primitive cell, 13.49 Å³ per atom, 13.43 g/cm³", "Neighbours: Os has 7 Si (1 at 2.37, 3 at 2.42 and 3 at 2.77 Å) and 6 Os at 2.92 Å. Si has 7 Os (1 at 2.37, 3 at 2.42 and 3 at 2.77 Å). The shortest Si–Si distance is 2.96 Å.", "Formation energy: −0.388 eV per atom, from hcp Os (space group P6_3/mmc) and Si (space group Fd-3m).", "Magnetism: no moments survive from a start with parallel spins.", "Band gap (r²SCAN): 0.61 eV, indirect, from a point near k = (0.29, 0, 0) to a point near k = (0.39, 0.04, 0). At their nearest, the two edges' k-points lie 0.15 Å⁻¹ apart. The least direct gap is 0.67 eV, at a point near k = (0.35, 0, 0). Here k is in the reciprocal axes of the conventional cell."]}, "run_times": {"this_calculation": ["ABINIT, r²SCAN single point, 3 runs (8 atoms): from 42 s (54 k-points, spin-polarised, light settings) to 77 s (256 k-points) on 16 vCPUs (AMD EPYC), summing to 3.1 min.", "The learned potential PET-OMat, finite-difference Hessian to precondition DFT's relaxation (8 atoms): 10 s on 4 vCPUs (AMD EPYC).", "ABINIT, r²SCAN relaxation (8 atoms, 5×5×5 k-mesh, 2 steps): 89 s on 16 vCPUs (Intel Xeon).", "ABINIT, r²SCAN single point with band energies (8 atoms, 250 k-points, bands at 93 k-points): 2.9 min on 16 vCPUs (AMD EPYC).", "Together these used 2.0 vCPU-hours."]}}